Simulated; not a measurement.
{"property": "core-level binding energies and their shifts (XPS)", "surface": "bare α-Al₂O₃(0001)", "species": "EtOH (ethanol), adsorbed whole. Its O is bonded to 1 Al of the surface.", "structure_from": "r²SCAN+rVV10 in our DFT code relaxed it, after a search with a learned potential. It's the lowest structure found in which the adsorbate stays whole, and its reactions, which may lead lower, weren't searched for. In that functional it lies at -1.76 eV from the clean slab and the free adsorbate.", "series": ["Core levels after adsorption of water and the alcohols, ROH, on bare α-Al₂O₃(0001), changing the group R", "Core levels after adsorption of ethyl compounds, EtX, on bare α-Al₂O₃(0001), changing the head group X", "Core levels after adsorption of EtOH on bare oxides, changing the oxide", "Core levels after adsorption of EtOH on bare Al₂O₃, changing its form and face", "Core levels after adsorption of EtOH on α-Al₂O₃(0001), changing how the surface is ended"], "slab": "The slab was cut from the bulk crystal, with 4 Al–O₃–Al layers, of which the lowest is held. Its back is bare and relaxed. Here its cell has 56 Al, 85 O, 2 C and 6 H in all, on 1.37 nm², which makes 0.73 of the added species per nm².", "definition": "A binding energy is the energy that takes one electron out of that atom's core shell, with the other electrons relaxed and the nuclei held, as in the main line of an X-ray photoelectron spectrum (XPS). It counts from the clean face's vacuum level, with the substrate's own lines held where they are on the clean face, as spectra are aligned in practice. A measured spectrum counts from the sample's Fermi level, and so lies several eV lower, so it's the distances between the lines here, the substrate's included, that compare with one. A shift is this line less the other, so that a positive one is a higher binding energy. Its initial-state part is the change in the depth of the shell's Kohn–Sham level without a hole, and its final-state part is the rest, which is negative where the hole is better screened. Satellites, multiplets and vibrations are left out.", "method": "Plane-wave PAW DFT in VASP 6.6.1, in r²SCAN, HSE06 and PBEsol, all on that one structure, with a cutoff of 450 eV, real-space projectors, Gaussian smearing of 0.05 eV, the Γ point, and the Coulomb kernel cut off across the vacuum. The PAW files are Al_GW, O, C and H. Each energy is the difference of two self-consistent total energies, with and without the hole (ΔSCF). The hole is spherical and has no spin, and the rest of the core is frozen. The runs have no spin. The electron leaves the slab. Our own classical correction turns the thin slab, with a hole in every cell, into a thick solid with one hole. It treats the hole as a charge in a layered dielectric (after Komsa and Pasquarello, Phys. Rev. Lett. 110, 095505, 2013), whose permittivity is the slab's own answer to a field in r²SCAN. With a hole the bands' fillings are held, with few or no empty bands, so VASP's warnings of too few bands and of their order are expected. The energy is minimised until a step gains under 3 meV, or for at most 16 steps (twice, if those still gain over 30), in PBEsol from the ground state's orbitals, and then in each other functional from the last one's. That aims at the state which grows out of the ground state, though where the hole pulls an empty level down, electrons can drift into it. Charges are Bader's, from critic2, and count the hole's own. They're only a rough guide to a shift, since a hole makes its atom's basin swell, and the border between two atoms of one element moves easily. So a species' gain of Bader electrons overstates what the hole draws from the slab, most of all where its atom is bonded to the surface. A bond here is a distance within about 0.4 Å of the sum of two covalent radii.", "scale": "The calculation gives only differences, so each functional is made to match one measured line of each element, which no shift depends on: O 1s at 539.9 eV in H2O gas (as given by Ozaki et al., 2016); C 1s at 290.84 eV in CH4 gas (as given by Wang and Chong, 2025); Al 2p3/2 at 72.7 eV from the Fermi level in aluminium (as given by Preobrajenski et al., 2021), with HSE06 made to match r²SCAN on AlCl3 gas instead. ", "known_errors": "Our lab check was on OH, water and small molecules on oxides, half of them on TiO₂. r²SCAN missed 14 measured shifts between two lines of one element in one sample by 0.30 eV on average, or 11% of their mean size (HSE06 by 0.31 eV and PBEsol by 0.29 eV), and by 1.1 at most, and had the right sign in 14 of the 14 of 0.2 eV or more. It missed 4 distances between lines of unlike elements by 0.34 eV on average, or 0.16% (HSE06 by 0.26 eV and PBEsol by 0.53 eV), and by 0.5 at most. That met our own marks. The scale of Al is set in a metallic crystal, and carries over to other materials less well. On such scales r²SCAN's binding energies of gases were off from measurements by -0.1 to +0.1 eV for Sn, -1.2 to -0.3 eV for Ti, -1.1 to -0.3 eV for Cr, +0.3 to +0.4 eV for Fe and +0.2 to +0.9 eV for Co (at most 0.3%), and no other element was tested. A distance between such a line and another element's has that error too, and shifts between like compounds should be surer. On the molecules by which we chose the PAW files, r²SCAN's shifts differed on average from those of all-electron PySCF, whose whole core relaxes, by 0.03 eV for O (2%; 8 molecules; 0.05 eV in the final-state part alone), 0.05 eV for C (1%; 10 molecules; 0.03 eV in the final-state part alone) and 0.15 eV for Al (6%; 6 molecules; 0.09 eV in the final-state part alone). In tests on a few insulators and semiconductors, a line moved by 0.03 eV on average and 0.16 at most with the holes twice as far apart, at the same coverage (21 holes, in PBEsol); by 0.03 eV on average and 0.10 at most with a thicker slab (9 holes, in PBEsol); by 0.01 eV on average and 0.08 at most with a finer k-mesh (15 holes, in PBEsol); by 0.03 eV on average and 0.13 at most with a cutoff of 600 eV and exact projectors (9 holes, in r²SCAN). Between our thin slabs of one compound, the distance of the substrate's own lines from each other varies by up to about 0.4 eV (0.7 in SrTiO₃). No shift of a surface species from a free molecule was checked against measurements, and such a one also has the error of the face's vacuum level. The lines are for this coverage, and include the field of the species in the other cells. In three PBEsol tests outside metals, a quarter of the coverage moved a line by 0.14 to 0.37 eV, or 14 to 27% of the species' change to the vacuum level. A line also depends on its structure: bonds 0.02 Å shorter moved one molecule's Hf 4f by 0.22 eV.", "substrate": {"about": "Its own lines are of a hole on one atom near the clean slab's middle, which is only 3 Å under its outermost atoms, moved by their initial-state shifts to the mean of that element's atoms there.", "binding_energy_eV": {"Al 2p3/2": {"r²SCAN": 78.69, "HSE06": 78.57, "PBEsol": 78.47}, "O 1s": {"r²SCAN": 535.34, "HSE06": 535.24, "PBEsol": 535.46}}, "electronic_permittivity_in_the_slab's_middle_in_r²SCAN": 3.2, "change_of_the_vacuum_level_from_the_clean_face's_in_r²SCAN_eV": -0.53}, "lines": [{"line": "O 1s", "atom": "O1", "which_is": "O in EtOH, bonded to H and C, and to Al of the surface", "atoms_like_it_with_itself": 1, "bond_lengths_ang": {"H": [0.97], "C": [1.47], "surface Al": [1.9]}, "height_over_the_clean_face's_outermost_heavy_atom_ang": 2.1, "binding_energy_eV": {"r²SCAN": 539.88, "HSE06": 539.88, "PBEsol": 539.87}, "shifts": [{"from": "the substrate's own line", "eV": {"r²SCAN": 4.54, "HSE06": 4.65, "PBEsol": 4.41}, "initial-state_part_in_r²SCAN_eV": 3.45, "final-state_part_in_r²SCAN_eV": 1.09}, {"from": "free EtOH's O bonded to H and C", "eV": {"r²SCAN": 1.12, "HSE06": 1.12, "PBEsol": 1.04}, "initial-state_part_in_r²SCAN_eV": 2.44, "final-state_part_in_r²SCAN_eV": -1.32}], "in_r²SCAN": {"bader_charge_without_and_with_the_hole_e": [-1.27, -0.82], "species'_gain_of_bader_electrons_with_the_hole": 0.13, "correction_for_the_hole's_images_already_included_eV": 2.49}}, {"line": "C 1s", "atom": "C2", "which_is": "C in EtOH, bonded to 2 H, O and C", "atoms_like_it_with_itself": 1, "bond_lengths_ang": {"H": [1.09, 1.09], "O": [1.47], "C": [1.5]}, "height_over_the_clean_face's_outermost_heavy_atom_ang": 2.8, "binding_energy_eV": {"r²SCAN": 292.58, "HSE06": 292.66, "PBEsol": 292.51}, "shifts": [{"from": "free EtOH's C bonded to 2 H, O and C", "eV": {"r²SCAN": 0.24, "HSE06": 0.28, "PBEsol": 0.16}, "initial-state_part_in_r²SCAN_eV": 1.24, "final-state_part_in_r²SCAN_eV": -1.0}], "in_r²SCAN": {"bader_charge_without_and_with_the_hole_e": [0.39, -0.61], "species'_gain_of_bader_electrons_with_the_hole": 0.11, "correction_for_the_hole's_images_already_included_eV": 2.6}}, {"line": "C 1s", "atom": "C3", "which_is": "C in EtOH, bonded to 3 H and C", "atoms_like_it_with_itself": 1, "bond_lengths_ang": {"H": [1.09, 1.09, 1.09], "C": [1.5]}, "height_over_the_clean_face's_outermost_heavy_atom_ang": 3.0, "binding_energy_eV": {"r²SCAN": 290.52, "HSE06": 290.53, "PBEsol": 290.49}, "shifts": [{"from": "free EtOH's C bonded to 3 H and C", "eV": {"r²SCAN": -0.21, "HSE06": -0.21, "PBEsol": -0.27}, "initial-state_part_in_r²SCAN_eV": 0.73, "final-state_part_in_r²SCAN_eV": -0.94}], "in_r²SCAN": {"bader_charge_without_and_with_the_hole_e": [-0.01, -1.13], "species'_gain_of_bader_electrons_with_the_hole": 0.08, "correction_for_the_hole's_images_already_included_eV": 2.63}}, {"line": "Al 2p3/2", "atom": "Al4", "which_is": "surface Al bonded to 3 O, and to O of the species", "atoms_like_it_with_itself": 1, "bond_lengths_ang": {"O": [1.71, 1.72, 1.72], "species O": [1.9]}, "height_over_the_clean_face's_outermost_heavy_atom_ang": 0.3, "binding_energy_eV": {"r²SCAN": 78.6, "HSE06": 78.55, "PBEsol": 78.5}, "shifts": [{"from": "the substrate's own line", "eV": {"r²SCAN": -0.09, "HSE06": -0.03, "PBEsol": 0.03}, "initial-state_part_in_r²SCAN_eV": -0.53, "final-state_part_in_r²SCAN_eV": 0.44}], "in_r²SCAN": {"bader_charge_without_and_with_the_hole_e": [2.48, 2.97], "correction_for_the_hole's_images_already_included_eV": 2.23}}], "agreement_of_the_functionals": {"shifts_whose_sign_they_agree_on": 4, "shifts_whose_sign_they_disagree_on": 0, "other_shifts_within_0.1_eV_of_zero_in_one_or_more": 1, "their_mean_span": "0.13 eV, or 10% of the shifts' mean size"}, "clean_face's_top_atoms'_binding_energies_in_r²SCAN_eV": ["Al bonded to 3 O, 0.0 Å deep: 79.04", "O bonded to 3 Al, 0.1 Å deep: 535.48", "Al bonded to 6 O, 1.0 Å deep: 78.19", "Al bonded to 6 O, 1.3 Å deep: 78.65"], "structure": {"about": "In Å, with z along the outward normal. The atoms with lines are numbered, and the rest of the species and the slab's nearest atoms follow.", "cell_ang": [[12.576, 0.0, 0.0], [-6.288, 10.891, 0.0], [0.0, 0.0, 21.0]], "atoms": ["O1 0.00 0.00 0.00", "C2 -0.16 1.29 0.70", "C3 1.20 1.91 0.85", "Al4 0.52 -0.02 -1.83", "H 1.64 2.11 -0.13", "H 1.87 1.25 1.42", "H 1.11 2.85 1.38", "H -0.62 1.06 1.66", "H -0.82 1.91 0.10", "H -0.86 -0.44 -0.08", "O 2.06 -0.60 -2.27", "O 0.26 1.60 -2.31", "O -0.76 -1.08 -2.30", "O 2.82 2.02 -2.26", "O 1.20 4.04 -2.27", "O -2.38 0.93 -2.24", "O -1.67 3.56 -2.26", "Al -1.26 2.03 -3.14", "Al 3.19 0.49 -3.13", "Al -0.37 -2.61 -3.14", "O -1.00 0.60 -4.44", "O 0.74 -1.66 -4.43", "O 1.83 0.98 -4.44", "O 1.14 -3.03 -2.26", "Al 1.42 2.54 -3.42", "Al -2.15 -0.55 -3.42", "Al 2.30 -2.08 -3.40", "Al 4.12 3.08 -2.18", "Al 0.52 -0.03 -5.28", "O -3.34 -1.48 -2.26"]}, "run_times": ["the ground state of a slab in VASP, in PBEsol and then r²SCAN and then HSE06, with its answer to a field (149 atoms): 2,023 s on 16 vCPUs (AMD EPYC).", "a core hole of a slab in VASP, in PBEsol and then r²SCAN and then HSE06, 4 runs (149 atoms): 1,065 to 1,304 s each on 16 vCPUs (AMD EPYC)."]}